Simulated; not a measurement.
{"formula": "Ni2Rh2Ir", "space_group": "R-3m", "property": "electric field gradients and quadrupole couplings", "method": {"name": "r²SCAN", "program": "our DFT code", "known_error": "These runs use our DFT code's usual PAW data, as the ground state did."}, "notes": ["The gradients are for atoms at rest. Vzz is the tensor's principal value of largest size. A coupling is the size of eQVzz/h, for the isotope's tabulated quadrupole moment Q (Stone, IAEA, INDC(NDS)-0833, 2021).", "Spin–orbit coupling is left out, which can move the gradients at and beside Ir. In our tests it moved some heavy elements' by next to nothing, and Bi's in Bi₂Se₃ by over half.", "The gradients are those of the magnetic state, whose order, uneven filling of the orbitals or slight distortion can give a site a gradient or an asymmetry that the structure's symmetry forbids. Where it makes a site's atoms differ, the largest is given. An NQR line leaves out the hyperfine field of that order, which would split it.", "The remaining notes are on the crystal's structure and ground state.", "r²SCAN can give a metal moments that are too large, or that the real one lacks, and can choose the wrong order."], "caution": "Some of these results are doubtful; see the notes after them.", "structure": {"cell": {"a": 2.652, "c": 31.576}, "sites": [["Ni", "6c", 0, 0, 0.197], ["Rh", "6c", 0, 0, 0.4038], ["Ir", "3a", 0, 0, 0]], "relaxed_in": "r²SCAN", "starting_structure": "a calculated one from the Alexandria database"}, "values": {"sites": {"Ni": {"Vzz_1e21_V_per_m2": 1.12, "asymmetry": 0.0, "isotope": "61Ni", "quadrupole_coupling_size_MHz": 4.4, "highest_NQR_line_MHz": 2.2}, "Rh": {"Vzz_1e21_V_per_m2": -1.64, "asymmetry": 0.0}, "Ir": {"Vzz_1e21_V_per_m2": 7.94, "asymmetry": 0.0, "Vzz_axis": "along c", "isotope": "191Ir", "quadrupole_coupling_size_MHz": 157, "highest_NQR_line_MHz": 78.3}}}, "ground_state": {"method": "r²SCAN", "program": "our DFT code", "energy_above_hull_meV_per_atom": 71, "magnetic_order": "antiferromagnetic", "kind_of_order_is_decided_in_this_method": false}, "notes_on_the_results": {"notes": ["By Löwdin's projections in our DFT code, Ir's d orbitals hold 7.85 electrons, and dxy + dx²−y² − (dxz + dyz)/2 − dz² is −0.05, with z along the axis of Vzz. These counts move charge from anions to cations, so they compare only between sites with like neighbours, and to about 0.03 electron. A positive imbalance makes Vzz more positive, but uneven p orbitals, which aren't counted, often outweigh it.", "The gradient at Ir is less sure than the known error says.", "The gradient at Ni is less sure than the known error says. In our repeats of gradients over 0.3 × 10²¹ V/m² that passed our other checks, our DFT code's and VASP's sizes differed by over a quarter at 17 of 48 sites of Ni, against 4% of the sites of most other elements.", "At Ni and Rh, a coarser mesh of k-points may change the gradient by up to a quarter, or by 0.04 × 10²¹ V/m² where it is small.", "The remaining notes are on the crystal's structure and ground state.", "The magnetic order is undecided, since the lowest states are too close to rank with confidence."]}, "run_times": {"this_property": ["Our DFT code, r²SCAN single point with electric field gradients (10 atoms, 3,267 k-points, spin-polarised): 3.8 min on 16 vCPUs (Intel Xeon).", "Our DFT code, r²SCAN single point with electric field gradients on a coarser k-mesh as a check (10 atoms, 1,600 k-points, spin-polarised): 49 s on 16 vCPUs (Intel Xeon).", "Our DFT code, r²SCAN single point (10 atoms, 800 k-points, spin-polarised): 76 s on 16 vCPUs (Intel Xeon).", "Together these used 94 vCPU-minutes."]}}